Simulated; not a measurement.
{"formula": "LaIr2In7", "space_group": "I4/mmm", "property": "optical response and colour of a metal", "method": {"name": "r²SCAN", "program": "dft", "known_error": "In our tests on 21 metals, its reflectance near 633 nm missed the measured one by 4 percentage points in the median, but by 19 to 28 in copper, TiN and AuAl₂, and in an earlier test by 38 in VN."}, "notes": ["The spectrum is that of independent particles, without local fields or spin–orbit coupling. The free electrons' damping isn't calculated, but taken as 0.1 eV. The transitions between bands are smeared by 0.1 eV, and their lifetimes, which would smooth peaks and dips, are left out.", "A reflectance is a flat surface's at normal incidence, and the colour is that of its mirror reflection in daylight. They and ε are means over polarisations. The film is free-standing and has that mean ε, and the sunlight is AM1.5G. The sphere is far smaller than the wavelength, and a value for a range is a mean over photon energy.", "r²SCAN misplaces the f levels of La, so the transitions from or to them are unreliable.", "The lowest plasmon is taken as the first energy at which ε₁ rises through zero with an ε₂ under 2, or under 5 if that zero is sharp. The strongest peak of energy loss can lie far higher. Over 8 eV ε₁ often grazes zero, so the plasmon can be many eV wide, and another zero could have counted. Its energy hasn't been tested against measurement."], "structure": {"cell": {"a": 4.626, "c": 21.972}, "sites": [["La", "2a", 0, 0, 0], ["Ir", "4e", 0, 0, 0.1749], ["In", "2b", 0, 0, 0.5], ["In", "4d", 0, 0.5, 0.25], ["In", "8g", 0, 0.5, 0.1112]], "relaxed_in": "r²SCAN", "starting_structure": "a calculated one, made by putting other elements into a structure from the Materials Project or the Crystallography Open Database and relaxing it with the learned potential PET-OMat"}, "values": {"unscreened_plasma_energy_of_free_electrons_eV": 4.66, "least_unscreened_plasma_energy_over_polarisations_eV": 3.98, "polarisation_of_plasmon_and_onset": "across c", "lowest_plasmon_eV": 12.3, "interband_onset_eV": null, "reflectance_percent": {"450 nm": 48, "550 nm": 54, "633 nm": 62, "650 nm": 62}, "permittivity_at_633_nm": {"ε1": -8.1, "ε2": 17}, "interband_ε2": {"0.5 eV": 85, "0.75 eV": 34, "1 eV": 26, "1.25 eV": 23, "1.5 eV": 22, "2 eV": 16, "3 eV": 11, "5 eV": 7.2}, "plasmonic_quality_−ε1/ε2_at_633_nm": 0.47, "colour_CIELAB": {"L*": 79, "a*": 4, "b*": 7, "C*": 8}, "sunlight_absorbed_by_an_opaque_piece_percent": 38, "daylight_through_a_10_nm_film_percent": 31, "width_of_hyperbolic_range_eV": 0.0, "absorption_of_a_small_sphere_in_water_um2_per_um3": {"400 to 700 nm": 20, "700 to 1350 nm": 5.6}, "mean_interband_ε2_from_800_to_2500_nm": 32}, "ground_state": {"method": "r²SCAN", "program": "dft", "energy_above_hull_meV_per_atom": 30, "magnetic_order": "none"}, "notes_on_the_results": {"notes": ["The free electrons' plasma energy is 4.66 eV (5.0 across c and 4.0 along c). The plasmon is given for light polarised across c, where the crystal conducts best. That polarisation's ε₁ first rises through zero at 3.75 eV, but with an ε₂ of 9.0 that is too damped to count as a plasmon. The lowest zero that is sharp, or has little loss, is the plasmon at 12.30 eV.", "For light polarised across c, the ε₂ of the transitions between bands is already over 1 at 0.3 eV, the lowest energy that is looked at, so no onset is given. A clear window, in which it stays under 1 just above the plasmon, is looked for only where the plasmon lies under 5 eV.", "At 633 nm, depending on the polarisation, it reflects 61% across c and 64% along c, a contrast of 3 points.", "The absorption of a small sphere of it in water has no strong, clear peak between 0.5 and 5 eV, but rises to 71 μm² per μm³ by 5 eV. The sphere's plasmon needs ε₁ near −3.5 and a small ε₂.", "From 3.76 eV to 3.90 eV, ε₁ is negative for one polarisation and positive for another. But to count as hyperbolic it has to be larger in size than ε₂ in both, and no such range is 0.05 eV wide. Within that stretch it comes nearest at 3.84 eV, where ε is 0.15 + 9.4i across c and −3.1 + 10i along c."]}, "run_times": {"this_property": ["r²SCAN single point with independent-particle optics (10 atoms, 256 k-points, 128-point k-mesh for the optics, 159 bands, k·p interpolation between the k-points): 1.8 min on 4 vCPUs (AMD EPYC)."]}}